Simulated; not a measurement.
{"formula": "MnAl6Si4O19", "space_group": "P2_1/m", "property": "magnetic ground state among collinear orders", "method": {"name": "r²SCAN+U (U = 1.7 eV on Mn)", "program": "dft", "known_error": "On oxides and halides with a U in our tests, it told rightly whether a magnet has a net moment or is an antiferromagnet in 158 of 184, missed measured ordered moments by 0.3 μB on average, and gave an order to 10 of 11 that really have none. Its competing phases and elements may have used any of our builds. Put on one zero, their energies agreed within 0.13 meV per atom in nine of ten, but about one magnetic run in fifty ended in another state."}, "notes": ["The moments are spins alone, and a site's is that within a sphere whose radius is about 0.4 of its atom's shortest bond.", "A label such as O2 counts that element's sites, in the structure's order.", "In our tests on oxides, the gap in r²SCAN with a U missed measured ones by 0.5 eV on average, and was about as often too wide as too narrow."], "caution": "Some of these results are doubtful; see the notes after them.", "structure": {"cell": {"a": 9.504, "b": 5.684, "c": 11.779, "beta": 107.89}, "sites": [["Mn", "2e", 0.1359, 0.25, 0.374], ["Al", "2e", 0.1785, 0.25, 0.0955], ["Al", "2e", 0.4083, 0.25, 0.865], ["Al", "4f", 0.0922, 0.0025, 0.8338], ["Al", "4f", 0.4341, 0.0085, 0.3076], ["Si", "2e", 0.6042, 0.25, 0.1509], ["Si", "2e", 0.6717, 0.25, 0.5335], ["Si", "2e", 0.8238, 0.25, 0.9059], ["Si", "2e", 0.9919, 0.25, 0.5822], ["O", "2e", 0.0454, 0.25, 0.1744], ["O", "2e", 0.1265, 0.25, 0.5232], ["O", "2e", 0.2179, 0.25, 0.845], ["O", "2e", 0.3399, 0.25, 0.2098], ["O", "2e", 0.5137, 0.25, 0.0124], ["O", "2e", 0.5172, 0.25, 0.5987], ["O", "2e", 0.5497, 0.25, 0.398], ["O", "2e", 0.6673, 0.25, 0.8052], ["O", "2e", 0.7812, 0.25, 0.1659], ["O", "2e", 0.8276, 0.25, 0.4914], ["O", "2e", 0.9632, 0.25, 0.8536], ["O", "4f", 0.0108, 0.012, 0.6683], ["O", "4f", 0.1586, 0.5134, 0.0118], ["O", "4f", 0.2836, 0.0115, 0.3878], ["O", "4f", 0.4293, 0.5066, 0.7868]], "relaxed_in": "r²SCAN+U (U = 1.7 eV on Mn)", "starting_structure": "a calculated one from the Alexandria database"}, "values": {"magnetic_order": "antiferromagnetic", "kind_of_order_is_decided_in_this_method": true, "net_moment_μB_per_formula_unit": 0.0, "site_moments_μB": {"Mn": [2.6, -2.6], "O2": [0.03, -0.03], "O6": [0.04, -0.04]}, "list_of_orders": [{"order": "spins opposed in all of the Mn–Mn pairs at 5.32 Å, none at 7.22 Å and none at 8.86 Å", "energy_meV_per_magnetic_atom": -1.9}, {"order": "spins opposed in all of the Mn–Mn pairs at 5.32 Å, none at 7.22 Å and all at 8.86 Å", "energy_meV_per_magnetic_atom": -1.9}, {"order": "the ground state's order (spins opposed in all of the Mn–Mn pairs at 5.32 Å, all at 7.22 Å and all at 8.86 Å)", "energy_meV_per_magnetic_atom": -1.8}, {"order": "spins opposed in all of the Mn–Mn pairs at 5.32 Å, all at 7.22 Å and none at 8.86 Å", "energy_meV_per_magnetic_atom": -1.8}, {"order": "parallel spins", "energy_meV_per_magnetic_atom": 0}]}, "ground_state": {"method": "r²SCAN+U", "program": "dft", "energy_above_hull_meV_per_atom": 74}, "notes_on_the_results": {"notes": ["By their coarse meshes of k-points, the list's energies can be several meV off.", "Spins are opposed in all of the Mn–Mn pairs at 5.32 Å and in none at 5.68 Å. The spins form alternating (1 0 −1) layers, 4.0 to 4.4 Å apart.", "This is the lowest state found from ten collinear starts. The list's distances and energies, per Mn, are from rougher runs with fewer k-points, on the structure relaxed from parallel spins. With the full k-points, and relaxed only where that promised a gain, this state lies 1.8 meV per Mn below parallel spins. Relaxing this order promised next to no gain, so its structure is the one to which the parallel start relaxed. The order that is lowest in the list has no final run to set against this one, so the pattern of the opposed spins is in doubt. The list leaves out further states, from −0.4 up."]}}